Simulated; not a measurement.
{"formula": "La6Pd13Zn4", "space_group": "Im-3m", "property": "relaxed structure and formation energy", "method": {"name": "r²SCAN", "program": "dft", "known_error": "On alloys and other crystals with few anions or none in our tests, it missed measured formation enthalpies by 0.05 eV per atom and volumes by 1.5% on average. Its competing phases and elements may have used one too. Put on one zero, their energies agreed within 0.13 meV per atom in nine of ten, but about one magnetic run in fifty ended in another state."}, "notes": ["A learned potential took the relaxation's first steps, and DFT finished it. No distortion of lower symmetry was looked for, except any that an order of spins or orbitals brings, so the crystal may be unstable against one.", "The hull is built from a list of measured and predicted phases of these elements, in the same method. Most of those were relaxed by a learned potential and then loosely by DFT, which in a few left the potential's cell as it was.", "In our tests the cohesive energies of 22 transition metals missed by 0.4 eV per atom on average, and a compound carries its elements' errors in proportion.", "The states at the Fermi level are averaged over about 0.1 eV.", "A label such as Pd1 counts that element's sites, in the structure's order.", "Our list of phases has no other structure of this formula, so none was compared."], "values": {"formation_energy_eV_per_atom": -0.826, "energy_above_hull_meV_per_atom": 0, "cohesive_energy_eV_per_atom": 4.42, "band_gap_eV": 0.0, "states_at_fermi_level_per_eV_per_atom": 0.39, "unenhanced_sommerfeld_coefficient_mJ_per_K2_per_mol_of_atoms": 0.91, "density_g_per_cm3": 8.98, "volume_Å3_per_atom": 19.92, "magnetic_order": "none", "dimensions_of_bonding": 3, "is_polar": false, "nearest_neighbours_Å": {"Pd–Zn": 2.66, "La–Pd": 2.96}, "neighbours": {"La": "9 Pd (1 at 2.96, 4 at 3.02 and 4 at 3.20 Å) and 4 Zn at 3.47 Å", "Pd1": "6 La at 2.96 Å [octahedron]", "Pd2": "2 Zn at 2.66 Å, 6 Pd (4 at 2.81 and 2 at 3.33 Å) and 4 La (2 at 3.02 and 2 at 3.20 Å)", "Zn": "6 Pd at 2.66 Å and 6 La at 3.47 Å [icosahedron]"}, "shortest_distances_of_other_pairs_Å": {"La–La": 3.8}, "lowest_mixture_of_other_formulas": [{"formula": "LaPd2Zn", "space_group": "R-3m", "share_of_atoms": 0.638, "formation_energy_eV_per_atom": -0.774, "structure_is_from": "Alexandria"}, {"formula": "La4Pd12Zn", "space_group": "Im-3m", "share_of_atoms": 0.246, "formation_energy_eV_per_atom": -0.84, "structure_is_by_analogy": true}, {"formula": "La3Pd5", "space_group": "Fdd2", "share_of_atoms": 0.116, "formation_energy_eV_per_atom": -0.879, "structure_is_by_analogy": true}], "energy_above_that_mixture_meV_per_atom": -23}, "structure": {"cell": {"a": 9.713}, "sites": [["La", "12e", 0.3046, 0, 0], ["Pd", "2a", 0, 0, 0], ["Pd", "24h", 0, 0.3286, 0.3286], ["Zn", "8c", 0.25, 0.25, 0.25]], "relaxed_in": "r²SCAN", "before_relaxation": {"source": "a calculated one from the Materials Project", "space_group": "Im-3m", "cell": {"a": 9.786}, "sites": [["La", "12e", 0.3043, 0, 0], ["Pd", "2a", 0, 0, 0], ["Pd", "24h", 0, 0.33, 0.33], ["Zn", "8c", 0.25, 0.25, 0.25]]}}, "notes_on_the_results": {"notes": ["The formation energy is relative to double hcp La, fcc Pd (ferromagnetic in r²SCAN, unlike the real metal; the moments lower it by about 10 meV per atom) and hcp Zn.", "The relaxed crystal is itself among the listed phases, one from the Materials Project, and the Materials Project or the COD lists a sample in its space group.", "No lower state came from starting with parallel or opposed spins."]}, "run_times": {"relaxation_and_ground_state": ["The learned potential PET-MAD, first guess at the structure, which DFT may not use (23 atoms): 18 s on 4 vCPUs (Intel Xeon).", "r²SCAN single point, 5 runs (23 atoms): from 17 s (5×5×5 k-mesh, light settings) to 30 s (6×6×6 k-mesh) on 4 vCPUs (AMD EPYC), summing to 2.0 min.", "r²SCAN single point, 8 runs (spin-polarised, light settings): from 12 s (23 atoms, 5×5×5 k-mesh) to 81 s (46 atoms, 64 k-points) on 16 vCPUs (AMD EPYC), summing to 4.5 min.", "r²SCAN relaxation (23 atoms, 5×5×5 k-mesh, 6 steps): 16 s on 16 vCPUs (AMD EPYC).", "r²SCAN single point with band energies (23 atoms, 5×5×5 k-mesh, bands at 29 k-points): 15 s on 16 vCPUs (AMD EPYC).", "Together these used 89 vCPU-minutes."]}}